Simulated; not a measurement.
{"formula": "Li2PbSnBr6", "space_group": "R3", "property": "relaxed structure and formation energy", "method": {"name": "r²SCAN+rVV10", "program": "dft"}, "notes": ["A learned potential took the relaxation's first steps, and DFT finished it. No distortion of lower symmetry was looked for, except any that an order of spins or orbitals brings, so the crystal may be unstable against one.", "The values with spin–orbit coupling rest on a further run, with no atom moved. All the others leave it out. In our tests on four compounds of Pb, formation energies lay 0.12 eV per atom below measured enthalpies on average without the coupling, and 0.03 below with it.", "The hull is built from a list of measured and predicted phases of these elements, in the same method. Most of those were relaxed by a learned potential and then loosely by DFT, which in a few left the potential's cell as it was.", "Without spin–orbit coupling, which lowers free atoms of Tl, Pb, Bi and Po, the cohesive energy is too high.", "A label such as Li1 counts that element's sites, in the structure's order.", "The formation energy is relative to bcc Li, fcc Pb, grey Sn and solid Br₂.", "Our list of phases has no other structure of this formula, so none was compared.", "Without spin–orbit coupling, the gap in r²SCAN+rVV10 of a halide of Tl or Pb is typically about 10% too narrow.", "With spin–orbit coupling a gap in r²SCAN+rVV10 is usually too narrow, so it needn't be nearer the real one than the gap without."], "values": {"formation_energy_eV_per_atom": -1.233, "energy_above_hull_meV_per_atom": 28, "cohesive_energy_eV_per_atom": 3.1, "band_gap_eV": 3.4, "gap_is_direct": false, "least_direct_gap_eV": 3.46, "density_g_per_cm3": 4.77, "volume_Å3_per_atom": 28.54, "magnetic_order": "none", "formation_energy_with_spin_orbit_eV_per_atom": -1.2, "band_gap_with_spin_orbit_eV": 2.76, "least_direct_gap_with_spin_orbit_eV": 2.8, "dimensions_of_bonding": 3, "is_polar": true, "nearest_neighbours_Å": {"Li–Br": 2.63, "Sn–Br": 2.88, "Pb–Br": 2.97}, "neighbours": {"Li1": "6 Br (3 at 2.68 and 3 at 2.77 Å) [LiBr₆ octahedron, angles 87 to 95°]", "Li2": "6 Br (3 at 2.63 and 3 at 2.83 Å) [LiBr₆ octahedron, angles 83 to 97°]", "Pb": "6 Br (3 at 2.97 and 3 at 3.11 Å) [PbBr₆ octahedron, angles 79 to 107°]", "Sn": "6 Br (3 at 2.88 and 3 at 3.11 Å) [SnBr₆ octahedron, angles 79 to 106°]", "Br1": "2 Li at 2.63 and 2.77 Å, 1 Pb at 2.97 Å and 1 Sn at 3.11 Å", "Br2": "2 Li at 2.68 and 2.83 Å, 1 Sn at 2.88 Å and 1 Pb at 3.11 Å"}, "shortest_distances_of_other_pairs_Å": {"Li–Pb": 3.69, "Li–Sn": 3.72}, "lowest_mixture_of_other_formulas": [{"formula": "LiBr", "space_group": "Fm-3m", "share_of_atoms": 0.4, "formation_energy_eV_per_atom": -1.736, "structure_is_from": "the Materials Project"}, {"formula": "PbBr2", "space_group": "Pnma", "share_of_atoms": 0.3, "formation_energy_eV_per_atom": -1.055, "structure_is_from": "the Materials Project"}, {"formula": "SnBr2", "space_group": "Pnma", "share_of_atoms": 0.3, "formation_energy_eV_per_atom": -0.832, "structure_is_from": "the Materials Project"}], "energy_above_that_mixture_meV_per_atom": 28}, "structure": {"cell": {"a": 7.255, "c": 18.781}, "sites": [["Li", "3a", 0, 0, 0], ["Li", "3a", 0, 0, 0.4942], ["Pb", "3a", 0, 0, 0.1965], ["Sn", "3a", 0, 0, 0.6925], ["Br", "9b", 0.0063, 0.398, 0.7566], ["Br", "9b", 0.0093, 0.6067, 0.258]], "relaxed_in": "r²SCAN+rVV10", "before_relaxation": {"source": "a calculated one from the Alexandria database", "space_group": "R3", "cell": {"a": 7.346, "c": 19.531}, "sites": [["Li", "3a", 0, 0, 0], ["Li", "3a", 0, 0, 0.494], ["Pb", "3a", 0, 0, 0.1925], ["Sn", "3a", 0, 0, 0.689], ["Br", "9b", 0.0072, 0.3902, 0.7579], ["Br", "9b", 0.0098, 0.6146, 0.2593]]}}, "notes_on_the_results": {"notes": ["Through its 6 Br, Li1 shares a face with 1 Pb, edges with 3 Sn, and corners with 6 Li (Li–Br–Li 146 to 148°) and 3 Pb. Through its 6 Br, Li2 shares a face with 1 Sn, edges with 3 Pb, and corners with 6 Li (Li–Br–Li 146 to 148°) and 3 Sn. Through its 6 Br, Pb shares a face with 1 Li, edges with 3 Li, and corners with 3 Li and 6 Sn. Through its 6 Br, Sn shares a face with 1 Li, edges with 3 Li, and corners with 3 Li and 6 Pb.", "No moments survive from a start with parallel spins.", "The band gap is indirect, from Γ to a point near k = (0.52, −0.39, 0.84). The least direct gap lies at a point near k = (0.11, 0.24, 0.43). Here k is in the reciprocal axes of the conventional cell."], "on_the_method": {"known_error": "On compounds with a large volume per atom in our tests, it missed measured formation enthalpies by 0.06 eV per atom and volumes by 1.7% on average. Its competing phases and elements may have used any of our builds. Put on one zero, their energies agreed within 0.13 meV per atom in nine of ten, but about one magnetic run in fifty ended in another state."}}, "run_times": {"relaxation_and_ground_state": ["The learned potential PET-MAD, first guess at the structure, which DFT may not use (10 atoms): 9 s on 4 vCPUs (AMD EPYC).", "r²SCAN+rVV10 single point, 3 runs (10 atoms): from 4 s (3×3×3 k-mesh) to 19 s (50 k-points, spin-polarised) on 4 vCPUs (Intel Xeon), summing to 36 s.", "r²SCAN+rVV10 relaxation (10 atoms, 50 k-points, 7 steps): 14 s on 16 vCPUs (Intel Xeon).", "r²SCAN+rVV10 single point with band energies, 3 runs (10 atoms, 50 k-points): from 8 s (bands at 15 k-points) to 22 s (bands at 30 k-points) on 4 vCPUs, summing to 45 s.", "r²SCAN+rVV10 single point with band energies (10 atoms, 50 k-points, bands at 49 k-points): 6 s on 16 vCPUs (Intel Xeon).", "r²SCAN+rVV10+SOC single point with band energies, 2 runs (10 atoms, 3×3×3 k-mesh): 9 s (bands at 13 k-points) and 13 s (with a search for the band edges over many further k-points) on 16 vCPUs (Intel Xeon).", "Together these used 17 vCPU-minutes."]}}